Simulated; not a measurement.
{"formula": "VMo2S4", "space_group": "C2/m", "property": "band gap", "method": {"name": "HSE06, without phonons or spin–orbit coupling", "program": "dft", "known_error": "In our tests on 44 magnetic insulators of 3d metals, HSE06 missed the measured gap, mostly an edge of absorption, by 0.7 eV on average, and was usually too wide."}, "notes": ["Whether the gap is direct is judged in the zone of the magnetic cell, which is twice as large as the crystal's primitive cell and folds its bands.", "HSE06 can open a false gap in a magnetic chalcogenide, pnictide or intermetallic compound of V, Cr, Fe, Co or Ni that is really a metal, or make a real gap far too wide: in one of our tests three times the measured one.", "The remaining notes are on the crystal's structure and ground state.", "r²SCAN can choose the wrong magnetic order, or give one to a crystal that really has none."], "caution": "The crystal's structure or ground state is in some doubt; see the notes after the results.", "structure": {"cell": {"a": 13.026, "b": 3.256, "c": 5.961, "beta": 113.73}, "sites": [["V", "2a", 0, 0, 0], ["Mo", "4i", 0.2571, 0, 0.3154], ["S", "4i", 0.1087, 0, 0.4483], ["S", "4i", 0.3616, 0, 0.0229]], "relaxed_in": "r²SCAN", "starting_structure": "a measured one from the Crystallography Open Database"}, "values": {"band_gap_eV": 0.83, "gap_type": "direct", "least_direct_gap_eV": 0.83}, "ground_state": {"method": "r²SCAN", "program": "dft", "energy_above_hull_meV_per_atom": 21, "band_gap_eV": 0.09, "magnetic_order": "antiferromagnetic"}, "notes_on_the_results": {"notes": ["The remaining notes are on the crystal's structure and ground state.", "In its magnetic order, a distortion strains the crystal by up to 0.2%, which is averaged out in the structure that is given.", "Calculated moments can open a gap as narrow as this crystal's in one that is really a metal, as r²SCAN's do in TaSe₂, though a real gap may also be wider."]}, "run_times": {"this_property": ["HSE06 single point with band energies, 3 runs (14 atoms, 36 k-points, spin-polarised): from 3.1 min (bands at 7 k-points) to 16 min (bands at 5 k-points) on 16 vCPUs (AMD EPYC), summing to 22 min.", "PBEsol+U single point, 2 runs (14 atoms, 12 k-points, spin-polarised): 4 to 11 s each on 4 vCPUs (AMD EPYC).", "PBEsol+U search for the lowest filling of the orbitals (14 atoms, 12 k-points, spin-polarised, light settings): 34 s on 4 vCPUs (AMD EPYC).", "Together these used 6.0 vCPU-hours."]}}